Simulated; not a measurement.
{"formula": "La2CuGa3Al4", "space_group": "P-4m2", "property": "relaxed structure and formation energy", "method": {"name": "r²SCAN", "program": "dft", "known_error": "On alloys and other crystals with few anions or none in our tests, it missed measured formation enthalpies by 0.05 eV per atom and volumes by 1.5% on average. Its competing phases and elements may have used any of our builds. Put on one zero, their energies agreed within 0.13 meV per atom in nine of ten, but about one magnetic run in fifty ended in another state."}, "notes": ["A learned potential took the relaxation's first steps, and DFT finished it. No distortion of lower symmetry was looked for, except any that an order of spins or orbitals brings, so the crystal may be unstable against one.", "The hull is built from a list of measured and predicted phases of these elements, in the same method. Most of those were relaxed by a learned potential and then loosely by DFT, which in a few left the potential's cell as it was.", "In our tests the cohesive energies of 22 transition metals missed by 0.4 eV per atom on average, and a compound carries its elements' errors in proportion.", "The states at the Fermi level are averaged over about 0.1 eV.", "A label such as Ga1 counts that element's sites, in the structure's order.", "The formation energy is relative to double hcp La, fcc Cu, α-Ga and fcc Al.", "Our list of phases has no other structure of this formula, so none was compared."], "values": {"formation_energy_eV_per_atom": -0.531, "energy_above_hull_meV_per_atom": 36, "cohesive_energy_eV_per_atom": 4.0, "band_gap_eV": 0.0, "states_at_fermi_level_per_eV_per_atom": 0.23, "unenhanced_sommerfeld_coefficient_mJ_per_K2_per_mol_of_atoms": 0.55, "density_g_per_cm3": 5.51, "volume_Å3_per_atom": 19.86, "magnetic_order": "none", "dimensions_of_bonding": 3, "is_polar": false, "nearest_neighbours_Å": {"Cu–Al": 2.52, "Ga–Al": 2.52, "La–Ga": 3.3}, "neighbours": {"La": "6 Ga (4 at 3.30 and 2 at 3.38 Å), 8 Al (4 at 3.32 and 4 at 3.48 Å) and 2 Cu at 3.38 Å", "Cu": "4 Al at 2.52 Å, 4 Ga at 3.05 Å and 4 La at 3.38 Å [distorted cuboctahedron]", "Ga1": "4 Al at 2.52 Å, 4 Cu at 3.05 Å and 4 La at 3.38 Å [distorted cuboctahedron]", "Ga2": "5 Al (1 at 2.54 and 4 at 2.62 Å) and 4 La at 3.30 Å", "Al1 and Al2": "4 Ga at 2.62 Å, 4 Al at 3.05 Å and 4 La at 3.48 Å [distorted cuboctahedron]", "Al3": "2 Cu at 2.52 Å, 3 Ga (2 at 2.52 and 1 at 2.54 Å) and 4 La at 3.32 Å"}, "lowest_mixture_of_other_formulas": [{"formula": "LaGa2Al", "space_group": "C2/m", "share_of_atoms": 0.6, "formation_energy_eV_per_atom": -0.667, "structure_is_by_analogy": true}, {"formula": "LaCu2Al5", "space_group": "Immm", "share_of_atoms": 0.4, "formation_energy_eV_per_atom": -0.417, "structure_is_from": "Alexandria"}], "energy_above_that_mixture_meV_per_atom": 36}, "structure": {"cell": {"a": 4.318, "c": 10.651}, "sites": [["La", "2g", 0, 0.5, 0.2437], ["Cu", "1a", 0, 0, 0], ["Ga", "1b", 0.5, 0.5, 0], ["Ga", "2g", 0, 0.5, 0.6396], ["Al", "1c", 0.5, 0.5, 0.5], ["Al", "1d", 0, 0, 0.5], ["Al", "2g", 0, 0.5, 0.8776]], "relaxed_in": "r²SCAN", "before_relaxation": {"source": "a calculated one from the Alexandria database", "space_group": "P-4m2", "cell": {"a": 4.344, "c": 10.683}, "sites": [["La", "2g", 0, 0.5, 0.2433], ["Cu", "1a", 0, 0, 0], ["Ga", "1b", 0.5, 0.5, 0], ["Ga", "2g", 0, 0.5, 0.6397], ["Al", "1c", 0.5, 0.5, 0.5], ["Al", "1d", 0, 0, 0.5], ["Al", "2g", 0, 0.5, 0.877]]}}, "notes_on_the_results": {"notes": ["No lower state came from starting with parallel or opposed spins.", "It has no gap, as the valence and conduction bands overlap, by at least 0.56 eV."]}, "run_times": {"relaxation_and_ground_state": ["The learned potential PET-MAD, first guess at the structure, which DFT may not use (10 atoms): 16 s on 4 vCPUs (AMD EPYC).", "r²SCAN single point, 8 runs (10 atoms): from 10 s (196 k-points, light settings) to 29 s (192 k-points, spin-polarised, light settings) on 4 vCPUs (AMD EPYC), summing to 2.6 min.", "r²SCAN single point, 4 runs (20 atoms, spin-polarised, light settings): from 17 s to 27 s (both of those: 96 k-points) on 16 vCPUs (AMD EPYC), summing to 78 s.", "r²SCAN relaxation (10 atoms, 196 k-points, 5 steps): 24 s on 4 vCPUs (AMD EPYC).", "r²SCAN single point with band energies, 2 runs (10 atoms, 256 k-points): 13 s (bands at 115 k-points) and 20 s (bands at 357 k-points) on 16 vCPUs (AMD EPYC).", "r²SCAN single point with band energies (10 atoms, 256 k-points, bands at 37 k-points): 25 s on 4 vCPUs (AMD EPYC).", "Together these used 44 vCPU-minutes."]}}